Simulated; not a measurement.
{"formula": "Ti2NiZn", "space_group": "P4mm", "property": "Bader charges", "method": {"name": "r²SCAN, with Bader's analysis of the density", "program": "our DFT code", "known_error": "In our tests on over 100 crystals, our DFT code's and VASP's mean charges of an element differed by 0.01 e in the median, and by about 0.3 e at most, in perchlorates, where our DFT code's match a calculation with all the electrons."}, "notes": ["Sites are numbered by element in the order of the structure's list, and are given only where an element's atoms differ by 0.05 e or more.", "A Bader charge is not an oxidation state: in a salt it's usually smaller, and in an alloy it also counts how the atoms share the space.", "Our own script averages the atoms' charges, and gives any maximum of the density on a bond between two like atoms of a non-metal or metalloid to those atoms.", "Electrons between the atoms, as in an electride, count as an atom's unless the density has a maximum there."], "values": {"mean_charges_e": {"Ti": 0.71, "Ni": -0.94, "Zn": -0.47}, "charges_of_unlike_sites_e": {"Ti1": 0.42, "Ti2": 0.99}, "mean_basin_volumes_Å3": {"Ti": 13.1, "Ni": 15.4, "Zn": 15.4}}, "structure": {"cell": {"a": 3.027, "c": 6.222}, "sites": [["Ti", "1a", 0, 0, 0], ["Ti", "1b", 0.5, 0.5, 0.2867], ["Ni", "1a", 0, 0, 0.5119], ["Zn", "1b", 0.5, 0.5, 0.7284]], "relaxed_in": "r²SCAN", "starting_structure": "a calculated one from the Alexandria database"}, "ground_state": {"method": "r²SCAN", "program": "our DFT code", "energy_above_hull_meV_per_atom": 46, "magnetic_order": "none"}, "run_times": {"this_property": ["Our DFT code, r²SCAN single point with Bader charges (4 atoms, 3,888 k-points): 30 s on 4 vCPUs (AMD EPYC)."]}}